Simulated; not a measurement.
{"formula": "Ca2Ta2O7", "space_group": "Fd-3m", "property": "phonon spectrum", "method": {"name": "harmonic phonons by finite displacements in r²SCAN", "program": "The DFT code for the forces and phonopy 4.13 for the interpolation, with our own scripts for the force constants and sums", "known_error": "In our tests of r²SCAN on insulators without moments, the highest optical frequency at Γ, without any longitudinal shift, was typically 1.3% from the measured one (91 crystals) and the entropy at 298 K 1.2% (62), with nine in ten within about 6 and 4%, but one soft polar mode was 30% too low."}, "notes": ["The force constants are from frozen waves at 3 distinct wavevectors, on a superlattice that is at least 14 Å across.", "The LO–TO splitting is from Born charges and ε∞ found by perturbation theory with r²SCAN.", "The sums over the modes are given whether or not the crystal survives to each temperature, and leave out anharmonicity and thermal expansion.", "An instability between the calculated wavevectors could be missed, as could a weak one to a uniform strain.", "The Debye temperature is that of a Debye spectrum with the same mean frequency, and can lie far from the usual one, which rests on the sound waves.", "The dispersion's lines are in the reciprocal axes of the conventional cell, and run from Γ up to the wave that doubles the primitive cell. A point with * is interpolated, which is least sure for the lowest branches, and can make a real mode imaginary. At ζ = 0 the longitudinal modes have their shift for that direction.", "The values leave out spin–orbit coupling.", "The remaining notes are on the crystal's structure and ground state.", "A real form can lie above another if it is made at high pressure or temperature. DFT can also misrank two forms, as r²SCAN puts rutile above anatase, and hcp Co above bcc.", "The gap in r²SCAN is typically 20 to 30% too narrow, by our tests."], "structure": {"origin_choice": 2, "cell": {"a": 10.432}, "sites": [["Ca", "16c", 0, 0, 0], ["Ta", "16d", 0.5, 0.5, 0.5], ["O", "8a", 0.125, 0.125, 0.125], ["O", "48f", 0.4326, 0.125, 0.125]], "relaxed_in": "r²SCAN", "starting_structure": "a measured one from the Crystallography Open Database"}, "values": {"has_imaginary_modes": false, "highest_frequency_cm-1": 918, "optical_frequencies_at_gamma_cm-1": [53, 53, 53, 89, 89, 89, 104, 104, 104, 122, 122, 140, 140, 140, 154, 154, 189, 189, 189, 243, 243, 243, 244, 244, 244, 272, 275, 275, 275, 314, 314, 314, 333, 333, 333, 340, 354, 354, 374, 374, 374, 389, 389, 389, 412, 427, 427, 482, 482, 482, 518, 546, 546, 546, 594, 594, 594, 665, 665, 665, 911, 911, 911], "frequencies_at_zone_boundary_cm-1": {"L": [51, 51, 55, 95, 95, 102, 118, 118, 126, 126, 131, 131, 140, 140, 153, 153, 165, 165, 171, 180, 180, 207, 207, 208, 221, 253, 253, 255, 282, 283, 283, 293, 295, 303, 303, 317, 347, 347, 358, 358, 371, 371, 372, 400, 400, 405, 417, 425, 425, 452, 467, 467, 506, 522, 529, 529, 593, 634, 634, 651, 651, 665, 808, 897, 910, 910], "X": [53, 53, 99, 99, 104, 104, 112, 112, 129, 129, 140, 140, 152, 152, 152, 152, 162, 162, 175, 175, 186, 186, 228, 228, 240, 240, 253, 253, 277, 277, 278, 278, 292, 292, 327, 327, 358, 358, 366, 366, 366, 366, 368, 368, 405, 405, 416, 416, 454, 454, 474, 474, 514, 514, 517, 517, 629, 629, 635, 635, 660, 660, 858, 858, 911, 911]}, "dispersion_cm-1": {"(ζ, 0, 0)": {"ζ = 0": [0, 0, 0, 53, 53, 53, 89, 89, 99, 104, 104, 104, 122, 122, 140, 140, 154, 154, 189, 189, 189, 228, 243, 243, 243, 244, 244, 244, 272, 275, 275, 280, 314, 314, 314, 333, 333, 339, 354, 354, 371, 374, 374, 389, 389, 389, 412, 427, 427, 474, 482, 482, 482, 518, 546, 546, 594, 594, 594, 665, 665, 665, 779, 911, 911, 911], "ζ = 1/2*": [44, 44, 83, 86, 86, 100, 100, 102, 117, 119, 119, 121, 124, 129, 147, 147, 154, 161, 185, 185, 197, 197, 202, 232, 241, 247, 258, 267, 267, 267, 290, 300, 300, 308, 308, 321, 342, 342, 349, 361, 371, 371, 381, 387, 400, 400, 407, 409, 437, 469, 475, 475, 498, 519, 534, 534, 607, 609, 609, 657, 665, 665, 799, 901, 910, 910], "ζ = 1": [53, 53, 99, 99, 104, 104, 112, 112, 129, 129, 140, 140, 152, 152, 152, 152, 162, 162, 175, 175, 186, 186, 228, 228, 240, 240, 253, 253, 277, 277, 278, 278, 292, 292, 327, 327, 358, 358, 366, 366, 366, 366, 368, 368, 405, 405, 416, 416, 454, 454, 474, 474, 514, 514, 517, 517, 629, 629, 635, 635, 660, 660, 858, 858, 911, 911]}, "(ζ, ζ, 0)": {"ζ = 0": [0, 0, 0, 53, 53, 53, 89, 89, 99, 104, 104, 104, 122, 122, 140, 140, 154, 154, 189, 189, 189, 228, 243, 243, 243, 244, 244, 244, 272, 275, 275, 280, 314, 314, 314, 333, 333, 339, 354, 354, 371, 374, 374, 389, 389, 389, 412, 427, 427, 474, 482, 482, 482, 518, 546, 546, 594, 594, 594, 665, 665, 665, 779, 911, 911, 911], "ζ = 1/2*": [52, 79, 80, 88, 92, 107, 111, 114, 118, 122, 124, 131, 137, 150, 152, 152, 159, 160, 173, 180, 187, 213, 214, 215, 227, 246, 250, 266, 275, 280, 286, 294, 301, 301, 305, 310, 343, 348, 363, 365, 367, 368, 371, 396, 397, 409, 414, 422, 427, 443, 478, 488, 492, 521, 526, 535, 602, 619, 630, 651, 661, 662, 811, 887, 911, 916], "ζ = 1": [53, 53, 99, 99, 104, 104, 112, 112, 129, 129, 140, 140, 152, 152, 152, 152, 162, 162, 175, 175, 186, 186, 228, 228, 240, 240, 253, 253, 277, 277, 278, 278, 292, 292, 327, 327, 358, 358, 366, 366, 366, 366, 368, 368, 405, 405, 416, 416, 454, 454, 474, 474, 514, 514, 517, 517, 629, 629, 635, 635, 660, 660, 858, 858, 911, 911]}, "(ζ, ζ, ζ)": {"ζ = 0": [0, 0, 0, 53, 53, 53, 89, 89, 99, 104, 104, 104, 122, 122, 140, 140, 154, 154, 189, 189, 189, 228, 243, 243, 243, 244, 244, 244, 272, 275, 275, 280, 314, 314, 314, 333, 333, 339, 354, 354, 371, 374, 374, 389, 389, 389, 412, 427, 427, 474, 482, 482, 482, 518, 546, 546, 594, 594, 594, 665, 665, 665, 779, 911, 911, 911], "ζ = 1/4*": [40, 40, 54, 83, 83, 92, 103, 109, 109, 112, 112, 120, 123, 123, 147, 147, 157, 157, 185, 185, 195, 201, 217, 217, 224, 256, 256, 262, 281, 284, 288, 288, 301, 302, 302, 330, 338, 338, 359, 359, 373, 373, 373, 390, 390, 397, 412, 424, 424, 462, 478, 478, 497, 519, 537, 537, 594, 610, 610, 662, 662, 665, 792, 905, 911, 911], "ζ = 1/2": [51, 51, 55, 95, 95, 102, 118, 118, 126, 126, 131, 131, 140, 140, 153, 153, 165, 165, 171, 180, 180, 207, 207, 208, 221, 253, 253, 255, 282, 283, 283, 293, 295, 303, 303, 317, 347, 347, 358, 358, 371, 371, 372, 400, 400, 405, 417, 425, 425, 452, 467, 467, 506, 522, 529, 529, 593, 634, 634, 651, 651, 665, 808, 897, 910, 910]}}, "density_of_states": {"bin_width_cm-1": 50, "percent_of_modes": [1, 7, 15, 10, 7, 11, 6, 11, 7, 4, 5, 1, 5, 4, 0, 0, 1, 1, 3]}, "mean_frequency_cm-1": 340, "mean_frequency_by_element_cm-1": {"Ca": 181, "Ta": 175, "O": 433}, "debye_temperature_of_the_mean_frequency_K": 653, "widest_gap_cm-1": 114, "branch_groups": [{"branches": 56, "range_cm-1": [0, 546], "kinetic_energy_percent": {"O": 57, "Ca": 21, "Ta": 21}}, {"branches": 6, "range_cm-1": [593, 665], "kinetic_energy_percent": {"O": 100}}, {"branches": 4, "range_cm-1": [779, 918], "kinetic_energy_percent": {"O": 98}}], "zero_point_energy_meV_per_atom": 63.3, "vibrational_free_energy_meV_per_atom": {"50 K": 63, "100 K": 61, "200 K": 51, "298 K": 33, "600 K": -59, "1000 K": -236}, "vibrational_entropy_J_per_K_mol_atoms": {"50 K": 1.5, "100 K": 5.5, "200 K": 14.0, "298 K": 21.1, "600 K": 36.2, "1000 K": 48.4}, "isochoric_heat_capacity_J_per_K_mol_atoms": {"50 K": 3.3, "100 K": 8.7, "200 K": 15.9, "298 K": 19.5, "600 K": 23.2, "1000 K": 24.3}, "isochoric_specific_heat_at_298_K_J_per_g_K": 0.387, "mean_on_site_force_constant_N_per_m": {"Ca": 101, "Ta": 484, "O": 216}, "rms_displacement_along_one_axis_at_298_K_Å": {"Ca": 0.1, "Ta": 0.063, "O": 0.079}, "rms_displacement_along_one_axis_at_0_K_Å": {"Ca": 0.054, "Ta": 0.028, "O": 0.056}}, "ground_state": {"method": "r²SCAN", "program": "dft", "energy_above_hull_meV_per_atom": 15, "magnetic_order": "none"}, "notes_on_the_results": {"notes": ["The optical frequencies at Γ are without the shift of the longitudinal modes, which takes none above the highest.", "The zone's boundary is listed only where a wave doubles the cell. The softest mode there has 94% of its kinetic energy on Ta, and moves the atoms mostly across the wavevector. Ta moves furthest.", "The remaining notes are on the crystal's structure and ground state.", "The crystal lies 15 meV per atom above another structure of this formula, one built by analogy with a form of Ca₂Nb₂O₇, in space group P2_1."]}, "run_times": {"this_property": ["r²SCAN single point (22 atoms, 4×4×4 k-mesh): 5 s on 4 vCPUs (AMD EPYC).", "r²SCAN single point, 19 runs: from 10 s (22 atoms, 4×4×4 k-mesh) to 59 s (44 atoms, 32 k-points) on 16 vCPUs, summing to 7.1 min.", "r²SCAN DFPT permittivity and Born charges with their ground state (22 atoms, 4×4×4 k-mesh, 4×4×4 k-mesh for the field's response in a reduced basis): 64 s on 16 vCPUs (AMD EPYC).", "phonopy, phonon spectrum and thermal properties from given force constants (22 atoms): 3 s on 4 vCPUs (AMD EPYC).", "phonopy, phonon density of states from given force constants (22 atoms): 2 s on 4 vCPUs (AMD EPYC).", "phonopy, phonon dispersion from given force constants (22 atoms): 2 s on 4 vCPUs (AMD EPYC).", "Together these used 2.2 vCPU-hours."]}}